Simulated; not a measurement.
{"material": "amorphous Ge₁₇Sb₈Te₇₅", "nominal_atomic_percent": {"Ge": 17.0, "Sb": 8.0, "Te": 75.0}, "how_its_cells_were_made": "A learned potential (a NEP) cooled 6 melts of about 100 atoms (starting temperature 1200 K) at 0.7 K/ps, under 0.3 GPa, and another, PET-MAD, annealed them. VASP, in r²SCAN+rVV10 without spin, then relaxed each glass's atoms and volume at 0 K. The melts were cooled under a load, which was chosen to bring six trial glasses near their measured densities. So fast a quench leaves more disorder than a real glass has, and the composition may really crystallise or unmix.", "cells": 6, "density": {"method": "The volume that VASP's r²SCAN+rVV10 gave after the learned potential's quench.", "known_error": "It was about 4% under the measured density in 32 chalcogenide glasses and films.", "g_per_cm3": 5.62}, "thermal_conductivity": {"method": "Calculated by the harmonic theory of Allen and Feldman, in r²SCAN+rVV10 without spin, by our plane-wave PAW DFT code. That relaxed each cell's atoms again at its volume, to 0.003 eV/Å, and found its force constants by perturbation theory, at 300 eV and Γ. They were interpolated to 4×4×4 wavevectors, with the long-ranged forces of the Born charges. Those forces are left out in cells 1, 2, 4, 5 and 6, where the filled and empty levels at that k-point, which may be a defect's, lie within 0.5 eV, and the levels there are smeared by 0.05 eV. A mode's diffusivity sums its couplings to the others by the heat flux, and we gave that sum's delta function a Gaussian's standard deviation of 0.26 to 0.27 meV, which is four spacings of the lower half of the modes. The modes have Bose–Einstein statistics, and the structure is frozen at every temperature. Anharmonicity, the long free paths of sound waves, any electrons' heat and a film's interfaces are left out.", "known_error": "It usually reads low, and it failed its check on changes. For about 35 chalcogenide glasses and films at room temperature, it gave a median of about 0.75 of the measured value, and 0.6 to 1.15 for eight in ten. Most bulk selenides read about 0.7, as did Ge₂Sb₂Te₅, the best-measured film, while one laboratory's films and two Te-rich glasses mostly read high. It followed the changes among bulk Ge–Ga–Se glasses, but among like tellurides it did worse than assuming none. Other temperatures are unchecked, and many such glasses soften or crystallise below 600 K.", "numerical_tests": "In tests on about ten chalcogenide cells, another k-point moved the value at 300 K by up to 4%, and the recommended 500 eV by about 1% at most. Leaving out the Born charges' forces lowered it by 2 to 6%. VASP's force constants, with our own sum, gave 7% more in one cell. Twice the atoms moved GeSe₂'s by −1 ± 3%.", "cautions": ["Some of these results are doubtful; see the notes after them."], "at_300_k_w_per_m_k": 0.139, "its_standard_error_over_the_cells": 0.005, "by_cell_at_300_k_w_per_m_k": {"1": 0.126, "2": 0.154, "3": 0.14, "4": 0.124, "5": 0.144, "6": 0.145}, "thermal_diffusivity_at_300_k_mm2_per_s": 0.12, "by_temperature_w_per_m_k": {"100 K": 0.132, "150 K": 0.136, "200 K": 0.138, "250 K": 0.139, "300 K": 0.139, "400 K": 0.139, "500 K": 0.14, "600 K": 0.14}, "notes_on_the_results": {"cautions": ["In cell 2, some interpolated modes away from Γ are imaginary, and are left out.", "In cell 2, halving or doubling the Gaussian changes the value at 300 K by 13%.", "In cell 2, halving or doubling the Gaussian changes the value at 100 K by 14%."]}}, "minimum_thermal_conductivity": {"method": "Cahill and Pohl's formula, for comparison, with the speeds of sound from Voigt's averages of VASP's r²SCAN+rVV10 elastic constants. For those a learned potential proposed how the ions follow a strain.", "known_error": "It reads high. For about 35 chalcogenides, the value at 300 K was a median 1.3 times the measured one, and 1.1 to 2.1 for eight in ten. Such cells' Young's moduli average about 14% under the measured ones, so the speeds are probably a little low.", "longitudinal_and_transverse_speeds_km_per_s": [2.22, 1.19], "at_300_k_w_per_m_k": 0.24, "at_high_temperature_w_per_m_k": 0.24}, "thermodynamics": {"method": "Our harmonic sums over the same r²SCAN+rVV10 modes of our DFT code, at constant volume.", "known_error": "They weren't checked against measurements. They leave out anharmonicity, expansion, the glass transition and the configurational entropy.", "heat_capacity_j_per_g_k": {"100 K": 0.175, "150 K": 0.193, "200 K": 0.2, "250 K": 0.204, "300 K": 0.207, "400 K": 0.209, "500 K": 0.21, "600 K": 0.21}, "vibrational_entropy_at_300_k_j_per_k_and_mole_of_atoms": 49.3, "zero_point_energy_mev_per_atom": 18.3}, "vibrations": {"method": "Our sums over the same harmonic r²SCAN+rVV10 modes and Allen–Feldman diffusivities of our DFT code, with the cells pooled. A participation ratio is 1 where all atoms share a mode's energy equally.", "known_error": "They weren't checked against measurements. In four cells of various glasses, VASP's wavenumbers agreed within about 5 cm⁻¹ (root mean square). So small a cell describes the lowest band poorly, and overstates a localised mode's participation ratio.", "columns": ["per cent of the modes", "their mean diffusivity in mm²/s", "per cent of the conductivity at 300 K", "their mean participation ratio at Γ", "per cent of the infrared intensity at Γ, by the Born charges of cell 3"], "by_wavenumber_per_cm": {"0 to 20": [3.6, 0.506, 15.8, 0.38, 0.9], "20 to 40": [12.5, 0.262, 28.1, 0.49, 5.3], "40 to 60": [16.7, 0.176, 25.0, 0.48, 12.0], "60 to 80": [16.9, 0.123, 17.6, 0.45, 11.8], "80 to 100": [10.0, 0.069, 5.9, 0.3, 12.4], "100 to 120": [6.0, 0.042, 2.1, 0.17, 13.4], "120 to 140": [8.7, 0.036, 2.6, 0.19, 14.7], "140 to 160": [7.7, 0.026, 1.7, 0.15, 11.5], "160 to 180": [6.5, 0.013, 0.7, 0.09, 5.7], "180 to 200": [2.4, 0.005, 0.1, 0.05, 3.2], "200 to 220": [4.8, 0.007, 0.3, 0.05, 4.2], "220 to 240": [3.7, 0.005, 0.1, 0.04, 4.7], "240 to 260": [0.4, 0.006, 0.0, 0.04, 0.2], "260 to 280": [0.1, 0.0, 0.0, 0.02, 0.0]}}, "run_times": ["r²SCAN+rVV10 relaxation, perturbation theory and Allen–Feldman sums in our DFT code, 5 runs (100 atoms): 2,999 to 3,502 s each on 16 vCPUs (AMD EPYC).", "r²SCAN+rVV10 relaxation, perturbation theory with a field and Allen–Feldman sums in our DFT code (100 atoms): 3,170 s on 16 vCPUs (AMD EPYC)."]}